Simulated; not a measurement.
{"formula": "K2CeI6", "space_group": "R-3", "property": "electric field gradients and quadrupole couplings", "method": {"name": "r²SCAN+rVV10", "program": "dft", "known_error": "In our tests on 74 crystals, 83 quadrupole couplings of various elements lay typically 10% from the measured ones, and within 25% four times in five, though small ones can be far off."}, "notes": ["The gradients are for atoms at rest. Vzz is the tensor's principal value of largest size. A coupling is the size of eQVzz/h, for the isotope's tabulated quadrupole moment Q (Stone, IAEA, INDC(NDS)-0833, 2021).", "Spin–orbit coupling is left out, which can move the gradients at and beside Ce and I. In our tests it moved some heavy elements' by next to nothing, and Bi's in Bi₂Se₃ by over half.", "The remaining notes are on the crystal's structure and ground state.", "r²SCAN leaves the 4f electron of trivalent Ce at the Fermi level, which can make an insulator a metal. A partly filled 4f shell has several states in r²SCAN, and a calculation can end in one that is up to 0.1 eV per atom above the lowest.", "The gap of a halide in r²SCAN+rVV10 is typically 25 to 35% too narrow, by our tests.", "With spin–orbit coupling a gap in r²SCAN+rVV10 is usually too narrow, so it needn't be nearer the real one than the gap without."], "caution": "The crystal's structure or ground state is in some doubt; see the notes after the results.", "structure": {"cell": {"a": 8.306, "c": 19.791}, "sites": [["K", "6c", 0, 0, 0.2847], ["Ce", "3a", 0, 0, 0], ["I", "18f", 0.0768, 0.3305, 0.0865]], "relaxed_in": "r²SCAN+rVV10", "starting_structure": "a calculated one, made by putting other elements into a structure from the Materials Project or the Crystallography Open Database and relaxing it with the learned potential PET-OMat"}, "values": {"sites": {"K": {"Vzz_1e21_V_per_m2": 0.69, "asymmetry": 0.0, "isotope": "39K", "quadrupole_coupling_size_MHz": 1.01, "highest_NQR_line_MHz": 0.506}, "Ce": {"Vzz_1e21_V_per_m2": 2.12, "asymmetry": 0.0}, "I": {"Vzz_1e21_V_per_m2": 9.87, "asymmetry": 0.18, "Vzz_axis": "towards a neighbouring Ce", "isotope": "127I", "quadrupole_coupling_size_MHz": 164, "highest_NQR_line_MHz": 48.9}}}, "ground_state": {"method": "r²SCAN+rVV10", "program": "dft", "energy_above_hull_meV_per_atom": 44, "magnetic_order": "none"}, "notes_on_the_results": {"notes": ["By Löwdin's projections, I's p orbital along the axis of Vzz holds 1.69 electrons, and the two across it 1.84 each on average. These counts move charge from anions to cations, so they compare only between sites with like neighbours, and to about 0.03 electron. In our tests an imbalance of under 0.2 electron followed the gradient poorly.", "The remaining notes are on the crystal's structure and ground state.", "The crystal's relaxation moved far from the starting structure.", "Another structure of this formula, one from Alexandria in space group P2_1/c, lies 23 meV per atom below the crystal.", "Its Ce comes out tetravalent, with no moment, which is doubtful in a compound without N, O, F or Cl: in our tests Ce was trivalent in all 30 such compounds that had a gap and a measured structure, though most of their formulas ask for that. So the real crystal, if it exists, may have moments on Ce, and then a narrower gap or none, whatever the method's usual error."]}, "run_times": {"this_property": ["r²SCAN+rVV10 single point with electric field gradients (9 atoms, 98 k-points): 68 s on 4 vCPUs (Intel Xeon).", "r²SCAN+rVV10 single point (9 atoms, 98 k-points): 66 s on 4 vCPUs (Intel Xeon).", "Together these used 8.9 vCPU-minutes."]}}